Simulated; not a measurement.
{"formula": "C10H11CoNO8", "space_group": "P2_1", "property": "band gap", "method": {"name": "HSE06, without phonons or spin–orbit coupling", "program": "dft", "known_error": "In our tests on 44 magnetic insulators of 3d metals, HSE06 missed the measured gap, mostly an edge of absorption, by 0.7 eV on average, and was usually too wide."}, "notes": ["Excitations within a partly filled d shell can absorb light far below this gap.", "Coordinates of k are in the reciprocal axes of the conventional cell.", "The remaining notes are on the crystal's structure and ground state.", "r²SCAN+rVV10 can choose the wrong magnetic order, or give one to a crystal that really has none."], "caution": "The crystal's structure or ground state is in some doubt; see the notes after the results.", "values": {"band_gap_eV": 3.47, "gap_type": "direct", "valence_top_at": "zone-boundary point k = (0.5, 0.5, 0)", "conduction_bottom_at": "zone-boundary point k = (0.5, 0.5, 0)", "least_direct_gap_eV": 3.47}, "structure": {"cell": {"a": 4.899, "b": 10.071, "c": 10.886, "beta": 94.09}, "sites": [["N", "2a", 0.2029, -0.0002, 0.2796], ["H", "2a", 0.0038, -0.015, 0.2475], ["H", "2a", 0.0181, 0.0967, 0.0627], ["H", "2a", 0.0552, 0.9553, 0.4499], ["H", "2a", 0.0896, 0.2478, 0.6315], ["H", "2a", 0.0389, 0.6213, 0.3134], ["H", "2a", 0.1784, 0.3662, 0.3872], ["H", "2a", 0.2372, 0.1061, 0.4498], ["H", "2a", 0.3377, 0.0745, 0.805], ["H", "2a", 0.354, 0.6463, 0.6427], ["H", "2a", 0.389, 0.9069, 0.9541], ["H", "2a", 0.4799, 0.5608, 0.3049], ["Co", "2a", 0.3622, 0.8037, 0.2347], ["C", "2a", 0.1149, 0.8603, 0.738], ["C", "2a", 0.1668, 0.304, 0.9238], ["C", "2a", 0.2006, 0.1461, 0.1024], ["C", "2a", 0.2325, 0.0044, 0.4147], ["C", "2a", 0.3068, 0.2537, 0.041], ["C", "2a", 0.3213, 0.1061, 0.2165], ["C", "2a", 0.346, 0.7815, 0.794], ["C", "2a", 0.4486, 0.6727, 0.7324], ["C", "2a", 0.4671, 0.822, 0.9071], ["C", "2a", 0.5161, 0.4293, 0.5339], ["O", "2a", 0.0113, 0.3083, 0.3608], ["O", "2a", 0.0478, 0.9683, 0.7805], ["O", "2a", 0.0827, 0.7756, 0.0957], ["O", "2a", 0.0842, 0.7056, 0.3541], ["O", "2a", 0.3007, 0.3742, 0.852], ["O", "2a", 0.4262, 0.4521, 0.4249], ["O", "2a", 0.4103, 0.3461, 0.6029], ["O", "2a", 0.5069, 0.6149, 0.2318]], "relaxed_in": "r²SCAN+rVV10", "starting_structure": "a measured one from the Crystallography Open Database"}, "ground_state": {"method": "r²SCAN+rVV10", "program": "dft", "energy_above_hull_meV_per_atom": 137, "band_gap_eV": 1.62, "magnetic_order": "antiferromagnetic", "kind_of_order_is_decided_in_this_method": false}, "notes_on_the_results": {"notes": ["The remaining notes are on the crystal's structure and ground state.", "The magnetic order is undecided, since the lowest states are too close to rank with confidence."]}, "run_times": {"this_property": ["HSE06 single point with band energies (62 atoms, 12 k-points, bands at 5 k-points, spin-polarised): 2.4 min on 16 vCPUs (AMD EPYC)."]}}